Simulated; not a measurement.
{"formula": "BaAg2GeSeS3", "space_group": "P1", "property": "relaxed structure and formation energy", "method": {"name": "r²SCAN+rVV10", "program": "dft", "known_error": "On compounds with a large volume per atom in our tests, it missed measured formation enthalpies by 0.06 eV per atom and volumes by 1.7% on average. Its competing phases and elements may have used any of our builds. Put on one zero, their energies agreed within 0.13 meV per atom in nine of ten, but about one magnetic run in fifty ended in another state."}, "notes": ["A learned potential took the relaxation's first steps, and DFT finished it. No distortion of lower symmetry was looked for, except any that an order of spins or orbitals brings, so the crystal may be unstable against one.", "The hull is built from a list of measured and predicted phases of these elements, in the same method. Most of those were relaxed by a learned potential and then loosely by DFT, which in a few left the potential's cell as it was.", "In our tests the cohesive energies of 22 transition metals missed by 0.4 eV per atom on average, and a compound carries its elements' errors in proportion.", "A label such as Ag1 counts that element's sites, in the structure's order.", "The formation energy is relative to fcc Ag, bcc Ba, diamond Ge, trigonal Se and orthorhombic S₈.", "Our list of phases has no other structure of this formula, so none was compared.", "r²SCAN+rVV10 puts Cu's and Ag's filled d levels too high, so such a compound's gap is typically 0.6 to 1.1 eV too narrow, and can close."], "structure": {"cell": {"a": 6.277, "b": 6.322, "c": 6.339, "alpha": 112.53, "beta": 114.52, "gamma": 100.87}, "sites": [["Ag", "1a", 0, 0, 0], ["Ag", "1a", 0.4023, 0.3737, 0.0019], ["Ba", "1a", 0.2057, 0.6828, 0.5144], ["Ge", "1a", 0.6871, 0.1674, 0.4903], ["Se", "1a", 0.0421, 0.5291, 0.8887], ["S", "1a", 0.3405, 0.1977, 0.4896], ["S", "1a", 0.669, 0.1493, 0.1257], ["S", "1a", 0.7282, 0.8301, 0.5014]], "relaxed_in": "r²SCAN+rVV10", "before_relaxation": {"source": "a calculated one from the Open Quantum Materials Database", "space_group": "P1", "cell": {"a": 6.412, "b": 6.442, "c": 6.461, "alpha": 111.96, "beta": 115.81, "gamma": 100.43}, "sites": [["Ag", "1a", 0, 0, 0], ["Ag", "1a", 0.3937, 0.3768, 0.0025], ["Ba", "1a", 0.1976, 0.6904, 0.5037], ["Ge", "1a", 0.6836, 0.1771, 0.4882], ["Se", "1a", 0.0458, 0.5377, 0.8808], ["S", "1a", 0.34, 0.2074, 0.4872], ["S", "1a", 0.6641, 0.1597, 0.1252], ["S", "1a", 0.7246, 0.8451, 0.5086]]}}, "values": {"formation_energy_eV_per_atom": -0.908, "energy_above_hull_meV_per_atom": 2, "cohesive_energy_eV_per_atom": 3.98, "band_gap_eV": 0.87, "gap_is_direct": false, "least_direct_gap_eV": 0.91, "density_g_per_cm3": 5.18, "volume_Å3_per_atom": 24.06, "magnetic_order": "none", "dimensions_of_bonding": 3, "is_polar": true, "nearest_neighbours_Å": {"Ge–S": 2.22, "Ge–Se": 2.36, "Ag–S": 2.47, "Ba–S": 3.28}, "neighbours": {"Ag1": "3 S (2 at 2.51 and 1 at 2.72 Å), 1 Se at 2.88 Å and 1 Ag at 3.11 Å [AgS₃Se, with angles of 90 to 169°]", "Ag2": "3 S (1 at 2.47 and 2 at 2.82 Å), 1 Se at 2.57 Å and 1 Ag at 3.11 Å [AgS₃Se, with angles of 90 to 164°]", "Ba": "6 S at 3.28 to 3.35 Å and 2 Se at 3.32 Å [BaS₆Se₂ triangular dodecahedron]", "Ge": "3 S at 2.22 Å and 1 Se at 2.36 Å [GeS₃Se tetrahedron]", "Se": "1 Ge at 2.36 Å, 2 Ag at 2.57 and 2.88 Å and 2 Ba at 3.32 Å", "S1 and S3": "1 Ge at 2.22 Å, 2 Ag (1 at 2.51 and 1 at 2.82 Å) and 2 Ba at 3.28 to 3.30 Å", "S2": "1 Ge at 2.22 Å, 2 Ag at 2.47 and 2.72 Å and 2 Ba at 3.29 and 3.35 Å"}, "shortest_distances_of_other_pairs_Å": {"Ag–Ge": 3.68, "Ag–Ba": 3.81, "Ba–Ge": 3.97}, "lowest_mixture_of_other_formulas": [{"formula": "BaAg2GeS4", "space_group": "I-42m", "share_of_atoms": 0.75, "formation_energy_eV_per_atom": -0.934, "structure_is_from": "the Materials Project"}, {"formula": "BaAg2GeSe4", "space_group": "I222", "share_of_atoms": 0.25, "formation_energy_eV_per_atom": -0.84, "structure_is_from": "the Materials Project"}], "energy_above_that_mixture_meV_per_atom": 2}, "notes_on_the_results": {"notes": ["Through its 1 Se and 3 S, each Ag shares edges with 4 Ba, and corners with 4 Ag (Ag–S/Se–Ag 135 to 142°) and 4 Ge. Through its 2 Se and 6 S, Ba shares edges with 8 Ag and 2 Ge, and corners with 8 Ba and 4 Ge. Through its 1 Se and 3 S, Ge shares edges with 2 Ba, and corners with 8 Ag and 4 Ba.", "No moments survive from a start with parallel spins.", "The band gap is indirect, from the zone-boundary point k = (0.5, 0.5, −0.5) to Γ. The least direct gap lies at the zone-boundary point k = (0.5, 0.5, −0.5). Here k is in the reciprocal axes of the conventional cell."]}, "run_times": {"relaxation_and_ground_state": ["The learned potential PET-MAD, first guess at the structure, which DFT may not use (8 atoms): 16 s on 4 vCPUs (AMD EPYC).", "r²SCAN+rVV10 single point (8 atoms, 4×4×4 k-mesh, spin-polarised): 35 s on 4 vCPUs (AMD EPYC).", "r²SCAN+rVV10 single point (8 atoms, 6×6×6 k-mesh): 15 s on 16 vCPUs (AMD EPYC).", "r²SCAN+rVV10 relaxation (8 atoms, 5×5×5 k-mesh, 7 steps): 26 s on 16 vCPUs (AMD EPYC).", "r²SCAN+rVV10 single point with band energies, 2 runs (8 atoms, 5×5×5 k-mesh): 9 s (bands at 30 k-points) and 20 s (bands at 373 k-points) on 16 vCPUs (AMD EPYC).", "Together these used 22 vCPU-minutes."]}}